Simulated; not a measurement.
{"title": "A matched pair for the selective deposition of TaN: Ta(NMe₂)₅, with Hacac as the inhibitor, on W(110) and on SiOCH", "precursor": "Ta(NMe₂)₅ [pentakis(dimethylamido)tantalum]", "inhibitor": "Hacac [acetylacetone (enol)]", "co-reactant": "NH₃ [ammonia]", "series": ["Selective deposition: Ta(NMe₂)₅ [pentakis(dimethylamido)tantalum], after each inhibitor, on two surfaces. The first is bare W(110), and the second is methylated amorphous SiO₂ (a model of SiOCH), with 2.8 Si–CH₃ and 1.4 OH per nm²"], "method": "Plane-wave PAW DFT, on periodic slabs. Learned potentials quenched any glass and proposed the poses and paths, and r²SCAN+rVV10 refined the lowest, so it gives the structures, bond lengths and charges. The other functionals' energies are single points on those structures, with hybrids only where the slab has a gap. A lower pose or path may exist, and only a few sorts of first reaction were searched. On a layer those were up to three sorts at what is left of the surface, and one attack on the inhibitor.", "known_errors": "Such calculations failed our test of whether they predict a measured selectivity. A kinetic rule, which we fixed beforehand, turned their energies into a call of growth on one surface, on the other, or with no selectivity. It was right for 22 of 50 published cases (44%), where always saying “no selectivity” is right for 25. Of the 25 selective cases it got 6 and had 3 backwards, and it called 9 of the other 25 selective. Where all the functionals agreed it was right for 19 of 38. On 24 further cases it got 11, as does that same guess. This tests the slabs, the energies and that rule together, and says nothing of any one energy's accuracy. The simpler comparisons of rates that are given here weren't tested themselves, and neither they nor the methods' agreement should be read as a forecast of whether or where a film grows. Each surface is one small, ideal patch, which is taken to stay as it is. A rate is that of the most reactive site that was found, however scarce, so a face with few such sites can seem as reactive as one with many. Steps, grain boundaries, dirt, later reactions, the precursor's decomposition in the gas and the growth of nuclei are left out, so a ratio of first steps' rates isn't a film's selectivity. This method's transition states missed our check against measurements: r²SCAN+rVV10 put 18 of 19, mostly of small molecules on silicon and metals, lower against the gas than experiments do, and was off by 0.38 eV on average (76% of their mean size, or 3.7 decades in a rate at 250 °C), and rev-vdW-DF2 by 0.30 eV (59%). A second check judged r²SCAN+rVV10's mean errors by pass marks that we fixed beforehand. Its measurements are mostly of small molecules, and its desorptions mostly of weakly bound ones, near 200 K. The 55 free-energy barriers to desorption from metals were 22% off, mostly too high, which passes, but is no better than guessing one value for all (rev-vdW-DF2 was 30% off, mostly too low, and misses). Without Au and Ag r²SCAN+rVV10's error is 32%, which would miss. The 31 on bare oxides and graphite were 18% off, which passes (rev-vdW-DF2 was 29% off, and misses). The 20 prefactors of desorption were 1.5 decades off, mostly too high, which only just passes, but is no better than guessing one value for all. The 16 free-energy barriers to a first reaction on metals were 26% off, mostly too low, which misses (rev-vdW-DF2 was 26% off, mostly too low, and misses). The 14 free-energy barriers to a layer's decomposition on metals were 51% off, mostly too high, which misses, and is no better than guessing one value for all (rev-vdW-DF2 was 50% off, and misses). The worst was four times too high, in a perfect layer that left its fragments no free site, and 3 more layers gave no value. The 10 chances that a precursor reacts at a collision were 4.2 decades off, too high in 8, which misses, and is no better than guessing one value for all (rev-vdW-DF2 was 4.0 decades off, too high in 8, and misses). About half of those references are our estimates from the dose that saturates a face, whereas the calculation is for its best site. The 12 chances that H₂ or CH₄ reacts at a collision with a metal were 1.6 decades off, too high in 12, which passes (rev-vdW-DF2 was 1.0 decades off, too high in 10, and passes). The 43 full layers' densities were 27% off, which misses. On metals the outcome was right for 42 of 43 molecules that react on heating, and 18 of 27 that leave whole, which misses. Another 5 of its slowest cases hadn't ended. No rate was checked for a precursor of Mo, Ru or Hf, on a native oxide, or for any precursor on a layer. The SiOCH slab may not be in its lowest form. ", "definitions": "Energies are electronic ones, in eV, with no zero-point term. A binding energy, a top and a reaction energy count from the surface and the molecule apart, and are negative where they lie lower. A reaction's top is its highest saddle, or what stands in for one, and its products may lie higher still. Its barrier is that top above the whole molecule's bound state, as it's given. No barrier was searched between that state and the gas or a path's start, so the desorption barrier is taken as the binding's size. A reaction's values are those of the site where its path was followed, and its product may lie lower at another. A table of the fastest reaction's rates takes each method's own fastest at each temperature. But on a layer each reaction's way in from the gas was followed too, and gives the top where it's the harder step. A layer's loss counts from the intact layer, with any co-reactant apart. It's that of one of the better-held molecules, so a weaker one may go sooner, and the last ones later. A method that has no value for it is given r²SCAN+rVV10's in the fates. Those and the uptakes are a freshly dosed layer's, before any co-reactant. A star marks what is bound to the surface, and ·H a molecule or ligand that has taken up a hydrogen.", "rates": {"about": "Rates are by transition-state theory, from each named method's energies on r²SCAN+rVV10's structures, with a value for each temperature. The spread is the range of the methods' logarithms. rev-vdW-DF2 and optB88-vdW are close kin, so their agreement shows little. Gases are ideal, with their translation, rigid rotation, symmetry number and spin. Calculated vibrations are r²SCAN+rVV10's harmonic ones, of the whole molecule and of the surface's light atoms that it engages. A small imaginary one counts as real, and any under 50 cm⁻¹ is raised to that. Estimated vibrations come from a rule of ours, which turns a gas's rigid motions into soft vibrations and is fitted to calculated ones, so their prefactors are only typical ones. On 919 calculated states, most of them outside that fit, it misses the free energy's thermal part by 12% on average (about 13-fold in a rate at 280 °C), and by far more with bulky ligands, so it's shifted to match a like calculated state where there is one. For a bulky precursor that is bonded or reacting on an insulator's layer, that shift instead comes from fits of ours to how tightly its structure is held, made on about 4,000 calculated states. With each face left out in turn, they miss those states' thermal part by 5% on average (about threefold in a rate at 250 °C). They're less sure in the most crowded states, and at a top that is no saddle. On a conductor's layer the same fits are used, and are less sure, since they were made on insulators. They're corrected there by half of their mean miss on the clean face, for that precursor or else for others. Every site is taken to cover 0.2 nm², to match the calculated one, to ignore its neighbours and to trap each molecule that strikes it while it's empty. Desorption follows from that by detailed balance. “At once” marks a constant over kT/h, about 10¹³ s⁻¹, where this theory fails and no spread is given. A reaction's rate is how fast an unreacted site is converted for good, if that were its only reaction. A product can fall back until its by-product leaves, or until a further step uses it up, which is assumed to take a second. Only the time that a site spends unreacted is counted, so a rate can exceed that step's. A layer's group that leaves as a molecule counts as lost only once it's in the gas. An H atom that splits off an arriving molecule on a metal is assumed not to return. The rate includes the wait for a molecule, so it can't exceed the collisions, and methods that all reach that limit may still differ on the barrier. Tunnelling, other conformers and a weakly bound molecule's free gliding are left out, so the spread isn't the whole error. These are single steps on an ideal face, and not rates of growth.", "celsius": [150, 250, 350], "pressures_Pa": {"precursor": 10, "inhibitor": 100, "co-reactant": 100}}, "surfaces": {"W(110)": {"is": "bare W(110)", "work_function_eV": {"r²SCAN+rVV10": 4.99}}, "SiOCH": {"is": "methylated amorphous SiO₂ (a model of SiOCH), with 2.8 Si–CH₃ and 1.4 OH per nm²", "note": "This is one patch of 1.5 nm² of one glass, whose sites differ from each other and from other patches'. It has strained small rings, and hollows about 5 Å deep. Its methyls are all on top, where a real low-k film also has them inside, and often pores.", "slab's_band_edges_from_the_vacuum_eV": {"r²SCAN+rVV10": {"highest_filled": -7.73, "lowest_empty": -1.43}, "HSE06-D3(BJ)": {"highest_filled": -8.57, "lowest_empty": -1.24}}}}, "precursor_on_the_clean_surfaces": {"W(110)": {"cell": "1.13 nm², 64 atoms before the gas, 3×3 k-points and 510 eV", "doubts": ["Some of these results are doubtful; see the notes after them."], "whole_molecule": {"held_by": "3 bonds between its N and the face's W, 3 bonds between its Ta and the face's W and 1 bond between its C and the face's W", "shortest_distances_Å": {"its N to the face's W": 2.2, "its Ta to the face's W": 2.96, "its C to the face's W": 2.66}, "its_most_stretched_bond": "Ta–N, by 24%", "bader_charge_of_the_bound_molecule_e": -0.85, "binding_energy_eV": {"r²SCAN+rVV10": -2.64, "rev-vdW-DF2": -2.05, "optB88-vdW": -1.92, "spread": "0.72 eV (27%)"}, "vibrations": "calculated", "desorption": {"log10_prefactor_per_second_at_250_C": 22.4, "log10_rate_constant_per_second": {"r²SCAN+rVV10": [-9.5, -3.4, 0.8], "rev-vdW-DF2": [-2.5, 2.3, 5.5], "optB88-vdW": [-0.9, 3.6, 6.6], "spread": [8.6, 7.0, 5.8]}}}, "fastest_reaction_by_r²SCAN+rVV10_at_250_C": {"equation": "Ta(NMe₂)₅ → Ta(NMe₂)₄* + NMe₂*", "doubts": ["Some of these results are doubtful; see the notes after them."], "sort": "scission of its Ta–NMe₂ bond", "lengths_at_its_top_Å": {"Ta–N, parting": 2.6}, "bader_charge_of_the_gas's_atoms_at_its_end_e": -0.93, "reaction_energy_eV": {"r²SCAN+rVV10": -4.32, "rev-vdW-DF2": -3.7, "optB88-vdW": -3.63, "spread": "0.69 eV (16%)"}, "vibrations": "calculated", "log10_prefactor_per_second_at_250_C": 12.4, "notes_on_the_results": {"doubts": ["Its reaction energy is that of a lower form of the product, to which no way was calculated."]}}, "other_reactions": [{"equation": "Ta(NMe₂)₅ → C₁₀H₂₉N₅Ta* + H*, by C–H scission", "doubts": ["Some of these results are doubtful; see the notes after them."], "r²SCAN+rVV10": {"reaction_energy_eV": -4.2}, "notes_on_the_results": {"doubts": ["No path was found.", "Its reaction energy is that of a lower form of the product, to which no way was calculated."]}}], "notes_on_the_results": {"doubts": ["The bound molecule has a bond far longer than in the gas (Ta–N, by 24%), so it's only loosely called whole."]}}, "SiOCH": {"cell": "1.45 nm², 109 atoms before the gas, 1×1 k-points and 540 eV", "whole_molecule": {"held_by": "1 hydrogen bond between its N and the face's H", "shortest_distances_Å": {"its N to the face's H": 1.73}, "bader_charge_of_the_bound_molecule_e": 0.07, "binding_energy_eV": {"r²SCAN+rVV10": -0.96, "rev-vdW-DF2": -0.87, "optB88-vdW": -1.21, "HSE06-D3(BJ)": -1.04, "ωB97M-V": -0.99, "spread": "0.34 eV (35%)"}, "vibrations": "calculated", "desorption": {"log10_prefactor_per_second_at_250_C": 19.6, "log10_rate_constant_per_second": {"r²SCAN+rVV10": [9.5, 11.4, 12.8], "rev-vdW-DF2": [10.6, 12.3, "at once"], "optB88-vdW": [6.5, 9.0, 10.7], "HSE06-D3(BJ)": [8.6, 10.7, 12.1], "ωB97M-V": [9.2, 11.2, 12.5], "spread": [4.1, 3.3, null]}}}, "fastest_reaction_by_r²SCAN+rVV10_at_250_C": {"equation": "O–H* + Ta(NMe₂)₅ → O–Ta(NMe₂)₄* + HNMe₂", "sort": "exchange of its NMe₂ with the face's O–H", "lengths_at_its_top_Å": {"O–H, parting": 1.16, "H–N, forming": 1.33, "Ta–O, forming": 3.36}, "reaction_energy_with_the_by_product_in_the_gas_eV": {"r²SCAN+rVV10": -1.38, "rev-vdW-DF2": -1.3, "optB88-vdW": -1.61, "HSE06-D3(BJ)": -1.58, "ωB97M-V": -1.5, "spread": "0.31 eV (22%)"}, "desorption_barrier_of_the_by_product_eV": {"r²SCAN+rVV10": 0.32, "rev-vdW-DF2": 0.19, "optB88-vdW": 0.34, "HSE06-D3(BJ)": 0.18, "ωB97M-V": 0.4, "spread": "0.22 eV (69%)"}, "vibrations": "calculated"}}}, "inhibitor_on_the_clean_surfaces": {"W(110)": {"cell": "1.13 nm², 64 atoms before the gas, 3×3 k-points and 540 eV", "whole_molecule": {"held_by": "2 bonds between its O and the face's W and 6 bonds between its C and the face's W", "shortest_distances_Å": {"its O to the face's W": 2.01, "its C to the face's W": 2.2}, "its_most_stretched_bond": "C–O, by 11%", "bader_charge_of_the_bound_molecule_e": -1.36, "binding_energy_eV": {"r²SCAN+rVV10": -3.12, "rev-vdW-DF2": -2.61, "optB88-vdW": -2.42, "spread": "0.70 eV (22%)"}, "vibrations": "calculated", "desorption": {"log10_prefactor_per_second_at_250_C": 20.7, "log10_rate_constant_per_second": {"r²SCAN+rVV10": [-16.9, -9.7, -4.8], "rev-vdW-DF2": [-10.7, -4.7, -0.6], "optB88-vdW": [-8.5, -2.9, 0.9], "spread": [8.4, 6.8, 5.7]}}}, "fastest_reaction_by_r²SCAN+rVV10_at_250_C": {"equation": "Hacac → C₅H₇O₂* + H*, by C–H scission", "doubts": ["Some of these results are doubtful; see the notes after them."], "sort": "scission of one of its C–H bonds", "lengths_at_its_top_Å": {"C–H, parting": 1.46}, "bader_charge_of_the_gas's_atoms_at_its_end_e": -1.91, "reaction_energy_eV": {"r²SCAN+rVV10": -3.79, "rev-vdW-DF2": -3.2, "optB88-vdW": -3.02, "spread": "0.77 eV (20%)"}, "vibrations": "calculated", "log10_prefactor_per_second_at_250_C": 13.2, "notes_on_the_results": {"doubts": ["Its reaction energy is that of a lower form of the product, to which no way was calculated."]}}, "other_reactions": [{"equation": "Hacac → acac* + H*, by O–H scission", "r²SCAN+rVV10": {"reaction_energy_eV": -4.42}}]}, "SiOCH": {"cell": "1.45 nm², 109 atoms before the gas, 1×1 k-points and 540 eV", "whole_molecule": {"held_by": "1 hydrogen bond between its O and the face's H", "shortest_distances_Å": {"its O to the face's H": 1.67}, "bader_charge_of_the_bound_molecule_e": 0.04, "binding_energy_eV": {"r²SCAN+rVV10": -0.84, "rev-vdW-DF2": -0.79, "optB88-vdW": -1.01, "HSE06-D3(BJ)": -0.89, "ωB97M-V": -0.87, "spread": "0.22 eV (26%)"}, "vibrations": "calculated", "desorption": {"log10_prefactor_per_second_at_250_C": 17.5, "log10_rate_constant_per_second": {"r²SCAN+rVV10": [8.8, 10.5, 11.6], "rev-vdW-DF2": [9.4, 11.0, 12.0], "optB88-vdW": [6.8, 8.9, 10.3], "HSE06-D3(BJ)": [8.2, 10.0, 11.2], "ωB97M-V": [8.5, 10.2, 11.4], "spread": [2.6, 2.1, 1.7]}}}, "fastest_reaction_by_r²SCAN+rVV10_at_250_C": {"equation": "OH* + Hacac → acac* + H₂O", "doubts": ["Its top is the highest structure on the lowest way through all that DFT's search calculated, and may be no true saddle.", "Some of these results are doubtful; see the notes after them."], "sort": "condensation of its O–H with the face's O–H group", "lengths_at_its_top_Å": {"O–H, parting": 2.33, "Si–O, parting": 2.37, "H–O, forming": 0.98, "Si–O, forming": 1.65}, "reaction_energy_with_the_by_product_in_the_gas_eV": {"r²SCAN+rVV10": 0.31, "rev-vdW-DF2": 0.36, "optB88-vdW": 0.1, "HSE06-D3(BJ)": 0.22, "ωB97M-V": 0.09, "spread": "0.27 eV (87%)"}, "the_same_with_the_product_settled_to_a_lower_form_which_the_rates_do_not_use_eV": {"r²SCAN+rVV10": 0.0, "rev-vdW-DF2": 0.05, "optB88-vdW": -0.13, "HSE06-D3(BJ)": -0.03, "ωB97M-V": -0.12, "spread": "0.18 eV"}, "desorption_barrier_of_the_by_product_eV": {"r²SCAN+rVV10": 0.28, "rev-vdW-DF2": 0.21, "optB88-vdW": 0.26, "HSE06-D3(BJ)": 0.23, "ωB97M-V": 0.26, "spread": "0.07 eV (25%)"}, "vibrations": "calculated", "log10_prefactor_per_second_at_250_C": 11.7, "notes_on_the_results": {"doubts": ["An approximate top stands in for its transition state, so its rate is rough."]}}, "other_reactions": [{"equation": "Hacac → acac* + H*, by O–H scission, opening one of the face's Si–O bonds", "r²SCAN+rVV10": {"reaction_energy_eV": -1.02}, "notes_on_the_results": {"doubts": ["A path with a saddle 0.10 eV lower was passed over, for its poorer product or its other stages."]}}]}}, "inhibitor_layers": {"W(110)": {"form": "a layer of C₅H₇O₂ from Hacac, held by C–W and O–W bonds (Hacac → C₅H₇O₂* + ½ H₂)", "molecules_in_the_cell": 4, "molecules_per_nm2": 2.7, "height_Å": 4.1, "bonds_to_the_face": {"C–W": {"for_each_molecule": 4.0, "mean_Å": 2.34}, "O–W": {"for_each_molecule": 4.5, "mean_Å": 2.16}}, "share_of_the_face_hidden_from_above": 0.91, "widest_opening_from_above_Å": 1.3, "widest_opening_with_one_missing_Å": 5.1, "energy_of_adding_the_first_eV": {"r²SCAN+rVV10": -3.42, "rev-vdW-DF2": -3.03, "optB88-vdW": -3.04, "spread": "0.39 eV (11%)"}, "loss_by_NH₃": {"equation": "C₅H₇O₂* + NH₃ → Hacac + NH₂*", "doubts": ["Some of these results are doubtful; see the notes after them."], "note": "In r²SCAN+rVV10 its top is crossed far faster than this, and the rate is set by the escape of what leaves.", "reaction_energy_with_the_by_product_adsorbed_eV": {"r²SCAN+rVV10": 0.15, "rev-vdW-DF2": 0.2, "optB88-vdW": 0.2, "spread": "0.05 eV (33%)"}, "reaction_energy_with_the_by_product_in_the_gas_eV": {"r²SCAN+rVV10": 1.98, "rev-vdW-DF2": 1.67, "optB88-vdW": 1.7, "spread": "0.31 eV (16%)"}, "vibrations": "calculated", "log10_rate_per_molecule_per_second": {"r²SCAN+rVV10": [-14.9, -10.3, -7.3], "rev-vdW-DF2": [-11.2, -7.4, -4.8], "optB88-vdW": [-11.6, -7.7, -5.0], "spread": [3.7, 2.9, 2.5]}, "notes_on_the_results": {"doubts": ["The layer is crowded, in that its weakest molecule gains 0.5 eV less than a lone one in r²SCAN+rVV10. Any one molecule's loss can relieve that, so a fast loss may only thin the layer."]}}}, "SiOCH": {"form": "a layer of C₅H₇O₂ from Hacac, held by O–Si bonds, in place of some of the face's OH (Hacac + OH* → C₅H₇O₂* + H₂O)", "doubts": ["Some of these results are doubtful; see the notes after them."], "molecules_in_the_cell": 1, "molecules_per_nm2": 0.7, "height_Å": 2.1, "bonds_to_the_face": {"O–Si": {"for_each_molecule": 2.0, "mean_Å": 1.8}}, "share_of_the_face_hidden_from_above": 0.25, "widest_opening_from_above_Å": 8.6, "face's_protons_left_in_the_cell": {"O–H": 1}, "energy_of_adding_the_first_eV": {"r²SCAN+rVV10": 0.0, "rev-vdW-DF2": 0.04, "optB88-vdW": -0.14, "HSE06-D3(BJ)": -0.03, "ωB97M-V": -0.12, "spread": "0.18 eV"}, "notes_on_the_results": {"doubts": ["By r²SCAN+rVV10 this form wouldn't be taken up in 100 s at 100 Pa and then stay for a second, between 100 and 300 °C, so the layer may not form.", "The layer that we call full hides 25% of the face, not counting the face's own groups, and has an opening 8.6 Å wide. Molecules in another form might fill that."]}}}, "precursor_on_a_full_layer": {"W(110)": {"cell": "1.48 nm², with 140 atoms in the slab and its layer, 2×2 k-points and a cutoff of 540 eV", "not_searched": ["The clean face's reaction Ta(NMe₂)₅ → C₁₀H₂₉N₅Ta* + H*, by C–H scission wasn't searched here."], "whole_molecule": {"held_by": "no bond or hydrogen bond, going by distances", "shortest_distances_Å": {"its Ta to an inhibitor's H": 3.06}, "height_of_its_Ta_above_the_undisturbed_layer's_highest_heavy_atom_Å": 3.7, "bader_charge_of_the_bound_molecule_e": 0.02, "binding_energy_eV": {"r²SCAN+rVV10": -0.83, "rev-vdW-DF2": -0.66, "optB88-vdW": -0.99, "spread": "0.33 eV (40%)"}, "vibrations": "estimated", "desorption": {"log10_prefactor_per_second_at_250_C": 19.6, "log10_rate_constant_per_second": {"r²SCAN+rVV10": [11.0, 12.7, "at once"], "rev-vdW-DF2": ["at once", "at once", "at once"], "optB88-vdW": [9.2, 11.2, 12.5]}}}}, "SiOCH": "It wasn't calculated, since this layer isn't shown to stay at any of these temperatures, by any of the methods."}, "precursor_on_a_layer_with_one_molecule_missing": {"W(110)": {"cell": "1.48 nm², with 126 atoms in the slab and its layer, 2×2 k-points and a cutoff of 540 eV", "not_searched": ["The clean face's reaction Ta(NMe₂)₅ → C₁₀H₂₉N₅Ta* + H*, by C–H scission wasn't searched here."], "whole_molecule": {"held_by": "no bond or hydrogen bond, going by distances", "shortest_distances_Å": {"its H to the face's W": 2.38}, "height_of_its_Ta_above_the_undisturbed_layer's_highest_heavy_atom_Å": 2.6, "bader_charge_of_the_bound_molecule_e": 0.01, "binding_energy_eV": {"r²SCAN+rVV10": -1.11, "rev-vdW-DF2": -0.9, "optB88-vdW": -1.19, "spread": "0.29 eV (26%)"}, "vibrations": "estimated", "desorption": {"log10_prefactor_per_second_at_250_C": 19.6, "log10_rate_constant_per_second": {"r²SCAN+rVV10": [7.8, 10.1, 11.6], "rev-vdW-DF2": [10.2, 12.0, "at once"], "optB88-vdW": [6.7, 9.2, 10.9], "spread": [3.5, 2.8, null]}}}, "fastest_reaction_by_r²SCAN+rVV10_at_250_C": {"equation": "Ta(NMe₂)₅ → Ta(NMe₂)₄* + NMe₂*", "doubts": ["Some of these results are doubtful; see the notes after them."], "sort": "scission of its Ta–NMe₂ bond", "lengths_at_its_top_Å": {"Ta–N, parting": 2.91}, "reaction_energy_eV": {"r²SCAN+rVV10": -0.95, "rev-vdW-DF2": -0.8, "optB88-vdW": -1.04, "spread": "0.24 eV (25%)"}, "vibrations": "estimated", "log10_prefactor_per_second_at_250_C": 13.2, "notes_on_the_results": {"doubts": ["Its product has a TaC₈H₂₄N₄ with no bond to the face or the layer. Whether that would stay wasn't calculated."]}}}, "SiOCH": "It wasn't calculated, since this layer isn't shown to stay at any of these temperatures, by any of the methods."}, "comparison": {"about": "These are calculated steps on ideal slabs, and no forecast of whether or where a film grows, even where the methods agree. A rule that we built on such steps called 22 of 50 published cases of selective deposition rightly (44%), where always saying “no selectivity” gets 25. What follows comes from the same states as the rates above. The precursor's uptake is how often an empty site gains it for at least a second. Where the bound molecule stays that long, every collision is assumed to count, less any that a calculated saddle before that state turns back. Otherwise it's the collisions times the chance of its likeliest reaction that leaves its central atom there. It has a range where a product can fall back or carry that atom off, or where the whole molecule, if it ignored its neighbours, would fill most sites but leaves within a second, as the further step that uses that state up takes a second or no time. Where r²SCAN+rVV10 has a by-product leave within that second, its calculated exit is the further step, and gives no range. By our own criterion the inhibitor stays where a lone molecule takes the layer's form within 100 s at 100 Pa, and then can't return to the gas within a second. A form that loses an H to a metal, or an acidic one to a bare metallic nitride's N or a metal's adsorbed O (whose hop to the metal is assumed), stays instead unless it's over 0.2 eV uphill in free energy, with that H adsorbed or gone as H₂ at 0.1 Pa, and always where we lack the H's energy. The layer is then taken to be complete, unless heat removes one of its molecules, or takes one over the top of a scission on a metal (other than a β hydrogen's), within a second, which may only thin it, and the precursor then has no rate. Nor has it where a form that wouldn't last crosses such a top, or loses one of two fragments other than H, sooner than it returns to the gas. Otherwise, where no form stays the surface is taken to be clean, though a few molecules may still break there, and where only another form does, whose layer wasn't calculated, the precursor has no rate. A layer is full by our own cut-off on what a further molecule gains, and a missing molecule's site is as it was before the inhibitor came. Further bonds, cross-links and reactions of a molecule's leftover ligands are left out, and only a few sorts of loss were searched. A form that has given off a by-product is assumed not to return, though on a hydroxylated oxide it might, by taking a neighbouring OH's proton.", "the_inhibitor's_fate": {"W(110)": {"note": "These leave out its decomposition, which has no calculated rate.", "r²SCAN+rVV10": ["stays unless it decomposes", "stays unless it decomposes", "stays unless it decomposes"], "rev-vdW-DF2": ["stays unless it decomposes", "stays unless it decomposes", "stays unless it decomposes"], "optB88-vdW": ["stays unless it decomposes", "stays unless it decomposes", "stays unless it decomposes"]}, "SiOCH": {"r²SCAN+rVV10": ["reacts too slowly to stay", "reacts too slowly to stay", "reacts too slowly to stay"], "rev-vdW-DF2": ["reacts too slowly to stay", "reacts too slowly to stay", "reacts too slowly to stay"], "optB88-vdW": ["reacts too slowly to stay", "reacts too slowly to stay", "reacts too slowly to stay"], "HSE06-D3(BJ)": ["reacts too slowly to stay", "reacts too slowly to stay", "reacts too slowly to stay"], "ωB97M-V": ["reacts too slowly to stay", "reacts too slowly to stay", "reacts too slowly to stay"]}}, "log10_of_the_precursor's_uptake_on_W(110)_over_that_on_SiOCH": {"without the inhibitor": {"r²SCAN+rVV10": [0.0, 0.0, 0.0], "rev-vdW-DF2": [0.0, 0.0, 0.1], "optB88-vdW": [0.0, 0.0, 0.0], "spread": [0.0, 0.0, 0.1]}}, "at_250_C": {"the inhibitor": "By r²SCAN+rVV10, on W(110) the inhibitor stays unless it decomposes, and on SiOCH it reacts too slowly to stay. On W(110) the layer's form comes from scission of its O–H bond, but a lone molecule mostly reacts by scission of one of its C–H bonds, from which no way to that form was calculated. On W(110) no rate is given for the layer's loss by heat. On SiOCH the inhibitor would react in about 10^4.7 s, so a longer dose or a slightly lower barrier would leave some of it. On SiOCH the inhibitor's own barrier is rough, as its top is no saddle.", "without the inhibitor": "By r²SCAN+rVV10, on W(110) the precursor binds by 2.6 eV and stays, and is assumed to be taken up at every collision, which is an upper limit, as any barrier on its way in is left out. On W(110) its bound state already has a bond far longer than in the gas, and so is partly reacted. On SiOCH the precursor is taken up by reacting (O–H* + Ta(NMe₂)₅ → O–Ta(NMe₂)₄* + HNMe₂), at about 10^4 s⁻¹. Its calculated uptake is within tenfold on the two by all 3 methods. It's over 1 s⁻¹ on both by all 3 methods."}}, "run_times": {"about": "Measured hours of all the calculations that this pair draws on, most of which other records share. A card is a GPU.", "programs": ["dft", "dft", "PET-MAD-S 1.6.0", "simple-dftd3 1.7"], "r²SCAN+rVV10": {"core_hours": 1776.24}, "rev-vdW-DF2": {"core_hours": 122.36}, "optB88-vdW": {"core_hours": 157.0}, "HSE06-D3(BJ)": {"core_hours": 17.24, "card_hours": 0.05}, "ωB97M-V": {"core_hours": 48.34, "card_hours": 0.12}, "searches, and other runs": {"core_hours": 466.11, "card_hours": 0.2}}}